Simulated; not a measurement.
{"series": "on amorphous SiO₂ with 4.1 OH per nm²: first M(OiPr)₃ binds at O–H and loses OiPr as iPrOH; and in this step the grafted group loses OiPr as iPrOH to another O–H", "what_changes": "the central atom M", "about": "These values are gathered from the members' own records, and the series may have further members that aren't given here. A pair of members is compared in the methods that have both. The methods disagree on it if two put it in opposite orders, each by more than any stated margin, and it's otherwise too close to tell if one is within that margin. Signs are counted likewise. A percentage is null where the mean size is within the margin. Agreement between methods doesn't show that they're right.", "quantities": [{"quantity": "the barrier from the lowest earlier minimum on the surface to the saddle, in eV", "methods_and_checks": ["Plane-wave PAW DFT on slabs in VASP 6.6.1, with no zero-point terms. A learned potential proposed the structures, r²SCAN+rVV10 converged them, and any other method is a single point on those. This sort of step missed our check against measurements. Against 4 measured apparent activation energies, of silanes with silica's OH and of water with Al–CH₃, with zero-point terms added, r²SCAN+rVV10 was off by 0.27 eV on average (31% of their mean size), and too low in 2. On the same structures the error was 0.26 eV (30%) in HSE06-D3(BJ), 0.28 eV (33%) in rev-vdW-DF2, 0.48 eV (56%) in RPBE. Of 5 differences over 0.3 eV between those cases, r²SCAN+rVV10 had the right sign in 3, and was off by 0.45 eV (55%) on average. One reference was measured in supercritical CO₂, and one is our slope through two measured rates. No barrier of a metal precursor, or on a nitride, was checked. As a rough test of energies, one molecule's ligand exchanges in r²SCAN+rVV10 released this share of a whole cycle's measured heat, which includes the film's condensation: 72% for Al₂O₃. These checks, and any counts of repeated searches, are from calculations in our DFT code, another code. On our DFT code's structures for 81 cases, VASP's barriers and energies differed from that code's by a mean 0.016 eV in r²SCAN+rVV10 (1.4% of their mean size), by 0.009 eV or less in HSE06-D3(BJ) and RPBE (under 1%), and by 0.031 eV in rev-vdW-DF2 (3%). In the 38 quickest of 64 cases that were repeated whole, r²SCAN+rVV10's values differed by a median 0.013 eV (1%). But three of those searches ended with another path or site, and had values up to fourfold, or 1.5 eV, apart. RPBE has no dispersion term, so can put a state that dispersion binds, as it does a large adsorbed molecule, far too high. The methods' agreement is therefore also counted without it. A value “on a cluster” is a hybrid's on the slab, corrected to the named method on a cluster that is cut from it, and so isn't independent of that hybrid's."], "members": [{"member": "Al", "note": "Its first exchange was kept to paired silanols, and so may be at another site than that exchange's own record has. It lies at whichever site of one amorphous patch its own search chose, so a difference from another member can be that of their sites.", "r²SCAN+rVV10": 0.08, "CCSD(T) on a cluster": 0.19, "HSE06-D3(BJ)": 0.11, "rev-vdW-DF2": 0.06, "RPBE": 0.09, "ωB97M-V on a cluster": 0.19}, {"member": "B", "note": "Its first exchange was kept to paired silanols, and so may be at another site than that exchange's own record has. It lies at whichever site of one amorphous patch its own search chose, so a difference from another member can be that of their sites.", "r²SCAN+rVV10": 0.91, "CCSD(T) on a cluster": 1.07, "HSE06-D3(BJ)": 1.03, "rev-vdW-DF2": 0.87, "RPBE": 1.01, "ωB97M-V on a cluster": 1.09}], "agreement": {"margin": 0.03, "all methods but CCSD(T) on a cluster and RPBE and ωB97M-V on a cluster": {"on_each_member's_sign": {"agree": 2, "disagree": 0}, "on_each_pair's_order": {"agree": 1, "disagree": 0}}, "all methods": {"on_each_member's_sign": {"agree": 2, "disagree": 0}, "on_each_pair's_order": {"agree": 1, "disagree": 0}}, "HSE06-D3(BJ) against r²SCAN+rVV10": {"on_each_member's_sign": {"agree": 2, "disagree": 0}, "on_each_pair's_order": {"agree": 1, "disagree": 0}, "mean_difference": 0.075, "mean_absolute_difference_as_percent_of_the_mean_size": 15.2, "mean_absolute_difference_in_changes_between_members_as_percent_of_their_mean_size": 10.8}, "rev-vdW-DF2 against r²SCAN+rVV10": {"on_each_member's_sign": {"agree": 2, "disagree": 0}, "on_each_pair's_order": {"agree": 1, "disagree": 0}, "mean_difference": -0.03, "mean_absolute_difference_as_percent_of_the_mean_size": 6.1, "mean_absolute_difference_in_changes_between_members_as_percent_of_their_mean_size": 2.4}, "CCSD(T) on a cluster against r²SCAN+rVV10": {"on_each_member's_sign": {"agree": 2, "disagree": 0}, "on_each_pair's_order": {"agree": 1, "disagree": 0}, "mean_difference": 0.135, "mean_absolute_difference_as_percent_of_the_mean_size": 27.3, "mean_absolute_difference_in_changes_between_members_as_percent_of_their_mean_size": 6.0}, "RPBE against r²SCAN+rVV10": {"on_each_member's_sign": {"agree": 2, "disagree": 0}, "on_each_pair's_order": {"agree": 1, "disagree": 0}, "mean_difference": 0.055, "mean_absolute_difference_as_percent_of_the_mean_size": 11.1, "mean_absolute_difference_in_changes_between_members_as_percent_of_their_mean_size": 10.8}, "ωB97M-V on a cluster against r²SCAN+rVV10": {"on_each_member's_sign": {"agree": 2, "disagree": 0}, "on_each_pair's_order": {"agree": 1, "disagree": 0}, "mean_difference": 0.145, "mean_absolute_difference_as_percent_of_the_mean_size": 29.3, "mean_absolute_difference_in_changes_between_members_as_percent_of_their_mean_size": 8.4}}}, {"quantity": "the largest rise on the whole way from the reactants to the products, any desorption included, in eV", "methods_and_checks": ["Plane-wave PAW DFT on slabs in VASP 6.6.1, with no zero-point terms. A learned potential proposed the structures, r²SCAN+rVV10 converged them, and any other method is a single point on those. This sort of step missed our check against measurements. Against 4 measured apparent activation energies, of silanes with silica's OH and of water with Al–CH₃, with zero-point terms added, r²SCAN+rVV10 was off by 0.27 eV on average (31% of their mean size), and too low in 2. On the same structures the error was 0.26 eV (30%) in HSE06-D3(BJ), 0.28 eV (33%) in rev-vdW-DF2, 0.48 eV (56%) in RPBE. Of 5 differences over 0.3 eV between those cases, r²SCAN+rVV10 had the right sign in 3, and was off by 0.45 eV (55%) on average. One reference was measured in supercritical CO₂, and one is our slope through two measured rates. No barrier of a metal precursor, or on a nitride, was checked. As a rough test of energies, one molecule's ligand exchanges in r²SCAN+rVV10 released this share of a whole cycle's measured heat, which includes the film's condensation: 72% for Al₂O₃. These checks, and any counts of repeated searches, are from calculations in our DFT code, another code. On our DFT code's structures for 81 cases, VASP's barriers and energies differed from that code's by a mean 0.016 eV in r²SCAN+rVV10 (1.4% of their mean size), by 0.009 eV or less in HSE06-D3(BJ) and RPBE (under 1%), and by 0.031 eV in rev-vdW-DF2 (3%). In the 38 quickest of 64 cases that were repeated whole, r²SCAN+rVV10's values differed by a median 0.013 eV (1%). But three of those searches ended with another path or site, and had values up to fourfold, or 1.5 eV, apart. RPBE has no dispersion term, so can put a state that dispersion binds, as it does a large adsorbed molecule, far too high. The methods' agreement is therefore also counted without it. A value “on a cluster” is a hybrid's on the slab, corrected to the named method on a cluster that is cut from it, and so isn't independent of that hybrid's."], "members": [{"member": "Al", "note": "Its first exchange was kept to paired silanols, and so may be at another site than that exchange's own record has. It lies at whichever site of one amorphous patch its own search chose, so a difference from another member can be that of their sites.", "r²SCAN+rVV10": 1.99, "CCSD(T) on a cluster": 1.89, "HSE06-D3(BJ)": 1.91, "rev-vdW-DF2": 1.83, "RPBE": 1.29, "ωB97M-V on a cluster": 1.88}, {"member": "B", "note": "Its first exchange was kept to paired silanols, and so may be at another site than that exchange's own record has. It lies at whichever site of one amorphous patch its own search chose, so a difference from another member can be that of their sites.", "r²SCAN+rVV10": 1.09, "CCSD(T) on a cluster": 1.07, "HSE06-D3(BJ)": 1.07, "rev-vdW-DF2": 1.03, "RPBE": 1.01, "ωB97M-V on a cluster": 1.09}], "agreement": {"margin": 0.03, "all methods but CCSD(T) on a cluster and RPBE and ωB97M-V on a cluster": {"on_each_member's_sign": {"agree": 2, "disagree": 0}, "on_each_pair's_order": {"agree": 1, "disagree": 0}}, "all methods": {"on_each_member's_sign": {"agree": 2, "disagree": 0}, "on_each_pair's_order": {"agree": 1, "disagree": 0}}, "HSE06-D3(BJ) against r²SCAN+rVV10": {"on_each_member's_sign": {"agree": 2, "disagree": 0}, "on_each_pair's_order": {"agree": 1, "disagree": 0}, "mean_difference": -0.05, "mean_absolute_difference_as_percent_of_the_mean_size": 3.2, "mean_absolute_difference_in_changes_between_members_as_percent_of_their_mean_size": 6.7}, "rev-vdW-DF2 against r²SCAN+rVV10": {"on_each_member's_sign": {"agree": 2, "disagree": 0}, "on_each_pair's_order": {"agree": 1, "disagree": 0}, "mean_difference": -0.11, "mean_absolute_difference_as_percent_of_the_mean_size": 7.1, "mean_absolute_difference_in_changes_between_members_as_percent_of_their_mean_size": 11.1}, "CCSD(T) on a cluster against r²SCAN+rVV10": {"on_each_member's_sign": {"agree": 2, "disagree": 0}, "on_each_pair's_order": {"agree": 1, "disagree": 0}, "mean_difference": -0.06, "mean_absolute_difference_as_percent_of_the_mean_size": 3.9, "mean_absolute_difference_in_changes_between_members_as_percent_of_their_mean_size": 8.9}, "RPBE against r²SCAN+rVV10": {"on_each_member's_sign": {"agree": 2, "disagree": 0}, "on_each_pair's_order": {"agree": 1, "disagree": 0}, "mean_difference": -0.39, "mean_absolute_difference_as_percent_of_the_mean_size": 25.3, "mean_absolute_difference_in_changes_between_members_as_percent_of_their_mean_size": 68.9}, "ωB97M-V on a cluster against r²SCAN+rVV10": {"on_each_member's_sign": {"agree": 2, "disagree": 0}, "on_each_pair's_order": {"agree": 1, "disagree": 0}, "mean_difference": -0.055, "mean_absolute_difference_as_percent_of_the_mean_size": 3.6, "mean_absolute_difference_in_changes_between_members_as_percent_of_their_mean_size": 12.2}}}, {"quantity": "the reaction energy, in eV", "methods_and_checks": ["Plane-wave PAW DFT on slabs in VASP 6.6.1, with no zero-point terms. A learned potential proposed the structures, r²SCAN+rVV10 converged them, and any other method is a single point on those. This sort of step missed our check against measurements. Against 4 measured apparent activation energies, of silanes with silica's OH and of water with Al–CH₃, with zero-point terms added, r²SCAN+rVV10 was off by 0.27 eV on average (31% of their mean size), and too low in 2. On the same structures the error was 0.26 eV (30%) in HSE06-D3(BJ), 0.28 eV (33%) in rev-vdW-DF2, 0.48 eV (56%) in RPBE. Of 5 differences over 0.3 eV between those cases, r²SCAN+rVV10 had the right sign in 3, and was off by 0.45 eV (55%) on average. One reference was measured in supercritical CO₂, and one is our slope through two measured rates. No barrier of a metal precursor, or on a nitride, was checked. As a rough test of energies, one molecule's ligand exchanges in r²SCAN+rVV10 released this share of a whole cycle's measured heat, which includes the film's condensation: 72% for Al₂O₃. These checks, and any counts of repeated searches, are from calculations in our DFT code, another code. On our DFT code's structures for 81 cases, VASP's barriers and energies differed from that code's by a mean 0.016 eV in r²SCAN+rVV10 (1.4% of their mean size), by 0.009 eV or less in HSE06-D3(BJ) and RPBE (under 1%), and by 0.031 eV in rev-vdW-DF2 (3%). In the 38 quickest of 64 cases that were repeated whole, r²SCAN+rVV10's values differed by a median 0.013 eV (1%). But three of those searches ended with another path or site, and had values up to fourfold, or 1.5 eV, apart. RPBE has no dispersion term, so can put a state that dispersion binds, as it does a large adsorbed molecule, far too high. The methods' agreement is therefore also counted without it. A value “on a cluster” is a hybrid's on the slab, corrected to the named method on a cluster that is cut from it, and so isn't independent of that hybrid's."], "members": [{"member": "Al", "note": "Its first exchange was kept to paired silanols, and so may be at another site than that exchange's own record has. It lies at whichever site of one amorphous patch its own search chose, so a difference from another member can be that of their sites.", "r²SCAN+rVV10": 1.46, "HSE06-D3(BJ)": 1.46, "rev-vdW-DF2": 1.38, "RPBE": 0.91}, {"member": "B", "note": "In RPBE another of its products lies lower. Its first exchange was kept to paired silanols, and so may be at another site than that exchange's own record has. It lies at whichever site of one amorphous patch its own search chose, so a difference from another member can be that of their sites.", "r²SCAN+rVV10": 1.03, "HSE06-D3(BJ)": 1.08, "rev-vdW-DF2": 1.01, "RPBE": 0.38}], "agreement": {"margin": 0.03, "all methods but RPBE": {"on_each_member's_sign": {"agree": 2, "disagree": 0}, "on_each_pair's_order": {"agree": 1, "disagree": 0}}, "all methods": {"on_each_member's_sign": {"agree": 2, "disagree": 0}, "on_each_pair's_order": {"agree": 1, "disagree": 0}}, "HSE06-D3(BJ) against r²SCAN+rVV10": {"on_each_member's_sign": {"agree": 2, "disagree": 0}, "on_each_pair's_order": {"agree": 1, "disagree": 0}, "mean_difference": 0.025, "mean_absolute_difference_as_percent_of_the_mean_size": 2.0, "mean_absolute_difference_in_changes_between_members_as_percent_of_their_mean_size": 11.6}, "rev-vdW-DF2 against r²SCAN+rVV10": {"on_each_member's_sign": {"agree": 2, "disagree": 0}, "on_each_pair's_order": {"agree": 1, "disagree": 0}, "mean_difference": -0.05, "mean_absolute_difference_as_percent_of_the_mean_size": 4.0, "mean_absolute_difference_in_changes_between_members_as_percent_of_their_mean_size": 14.0}, "RPBE against r²SCAN+rVV10": {"on_each_member's_sign": {"agree": 2, "disagree": 0}, "on_each_pair's_order": {"agree": 1, "disagree": 0}, "mean_difference": -0.6, "mean_absolute_difference_as_percent_of_the_mean_size": 48.2, "mean_absolute_difference_in_changes_between_members_as_percent_of_their_mean_size": 23.3}}}]}